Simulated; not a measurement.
{"formula": "CaHfBi", "space_group": "P4/nmm", "property": "Bader charges", "method": {"name": "r²SCAN+rVV10, with Bader's analysis of the density", "program": "our DFT code", "known_error": "In our tests on over 100 crystals, our DFT code's and VASP's mean charges of an element differed by 0.01 e in the median, and by about 0.3 e at most, in perchlorates, where our DFT code's match a calculation with all the electrons."}, "notes": ["A Bader charge is not an oxidation state: in a salt it's usually smaller, and in an alloy it also counts how the atoms share the space.", "Our own script averages the atoms' charges, and gives any maximum of the density on a bond between two like atoms of a non-metal or metalloid to those atoms.", "Electrons between the atoms, as in an electride, count as an atom's unless the density has a maximum there.", "The values leave out spin–orbit coupling."], "values": {"mean_charges_e": {"Ca": 1.33, "Hf": 0.45, "Bi": -1.78}, "mean_basin_volumes_Å3": {"Ca": 15.0, "Hf": 22.5, "Bi": 43.4}}, "structure": {"origin_choice": 2, "cell": {"a": 4.378, "c": 8.439}, "sites": [["Ca", "2c", 0.25, 0.25, 0.3397], ["Hf", "2a", 0.75, 0.25, 0], ["Bi", "2c", 0.25, 0.25, 0.7362]], "relaxed_in": "r²SCAN+rVV10", "starting_structure": "a calculated one from the Alexandria database"}, "ground_state": {"method": "r²SCAN+rVV10", "program": "our DFT code", "energy_above_hull_meV_per_atom": 73, "magnetic_order": "none"}, "run_times": {"this_property": ["Our DFT code, r²SCAN+rVV10 single point with Bader charges (6 atoms, 512 k-points): 14 s on 4 vCPUs (AMD EPYC)."]}}